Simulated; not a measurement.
{"material": "amorphous SiO₂/largely crystalline HfO₂ with an oxide layer of 75% Sc and 25% Gd", "family": "dipole layers between amorphous silica and largely crystalline hafnia", "design": {"dopant": "Sc", "codopant": "Gd", "share": 25}, "added_cations_1e14_per_cm2": {"Gd": 1.81, "Sc": 5.44}, "method": "Learned potentials made this structure. NEP89 quenched the two films, and PET-MAD relaxed them, and then, with every mass set to 25 u, melted the middle of the stack at 5000 K, held it at 3200 K for 4.5 ps, cooled it to 1400 K in 9 ps and then to 100 K, and relaxed it. r²SCAN in VASP at 420 eV (PAW, Γ point, dipole correction) then relaxed it for up to 12 steps, towards 0.12 eV/Å. Atoms tagged 0 stayed where the potentials put them, and those tagged 2 moved as one body. A threshold shift is the vacuum step of a blank, which is the same stack with a layer of HfO₂, less this stack's. The learned potential is poor for open 4f shells, so it melted Y in place of Gd, and only the DFT relaxation tells the two apart. There Gd is trivalent, with its 4f electrons held in the core, so their levels are left out of the gap. Our DFT code has no PAW file of Eu, Gd or Yb with 4f in the core, so VASP calculated these cells. The undoped ones are our DFT code's.", "check_against_measurements": "This method missed its check: for six elements, differences between mean shifts were 0.32 V off, where 0.25 was allowed and predicting no change gives 0.44. That supports a large change's direction, and not its size. The other quantities are unchecked. Measured with Gd alone, in other stacks: about −0.35 V from a cap of unknown dose, though +0.11 V without the gate's silicon overlayer (Caraveo-Frescas et al., Applied Physics Letters, 2012). Measured with Sc alone, in other stacks: −0.05 V for a whole film of its oxide, with fixed charge taken out (Adachi et al., ECS Transactions 11(4), 157, 2007).", "limits": "There is no silicon channel, gate metal or fixed charge, and the layer was put at the interface by hand. The potentials have no explicit long-range electrostatics. PET-MAD's energies favour large dipoles more than r²SCAN's do, so it probably exaggerates differences between layers. The slab's free faces can set its gap. The melt's height is fixed by an assumed volume for each oxide, which the added thickness mostly repeats.", "note": "This is one small glass. Its step scatters from glass to glass by 0.6 to 1.2 V, depending on the layer, so only the mean of many is a prediction. A state's shares are of its weight inside VASP's PAW spheres, and another division would give other shares.", "zero_of_the_shifts": "The blank only adds HfO₂ to HfO₂, which should shift nothing, yet its vacuum step lies 0.26 ± 0.05 V from that of the stack with no layer, for an unknown cause. So the zero of these shifts is unsure by about that much, and those from the blank were mostly more negative than the measured ones.", "threshold_shift_of_all_cells_V": {"mean": -0.302, "standard_error": 0.073, "cells": 128, "mean_from_the_stack_with_no_layer": -0.037}, "r2SCAN": {"vacuum_step_hafnia_less_silica_eV": -0.49, "slab_gap_eV": 3.826, "highest_filled_state_shares": {"Si": 0.0, "O": 0.95, "Hf": 0.05, "Sc": 0.0, "Gd": 0.0}, "lowest_empty_state_shares": {"Si": 0.0, "O": 0.13, "Hf": 0.1, "Sc": 0.76, "Gd": 0.01}, "threshold_shift_V": -1.652, "largest_force_left_eV_per_angstrom": 0.083, "dopants": {"Gd": {"effective_coordination_number": 3.8, "oxygen_bond_angstrom": 2.196, "share_of_its_oxygens_on_Si": 0.88, "share_of_its_oxygens_on_Hf": 0.38}, "Sc": {"effective_coordination_number": 4.8, "oxygen_bond_angstrom": 2.088, "share_of_its_oxygens_on_Si": 0.52, "share_of_its_oxygens_on_Hf": 0.64}}, "Si_O_Si_bridges": 37, "oxygens_on_one_Si": 22, "O_O_bonds": 0}, "structure_from_the_learned_potentials": {"cell_angstrom": [10.5, 10.5, 29.0], "elements": "Si Si O O O Si O Si Si O O Si O O Si O O O O O O Si O O Si Si Si Si O O O Si O O O O Si O Si O O O O O Si O O O Si O O Si O Si O O Si O O O Si O Si O O O O O Si O Si O Hf O Hf O O O O O O O O O Hf Hf Hf Hf O O O O O O O Hf Hf Hf O O O O O Hf Hf O O O O Hf O Hf O O O Hf O Hf Hf O Hf O O Hf O O O O Hf Hf Hf O Hf O O O O O Hf O Hf O O O O Sc Sc O O O Gd O Sc O O O Sc Sc O Sc Gd O O O", "tags": "11010011101110000100101101000010011000100000001101111100010111110011101111111111112121212122211211222122222122221212212212121221212111212111122211111111111111111111", "positions_angstrom": [[2.622, 4.412, 17.822], [5.688, 7.491, 9.501], [6.332, 1.3, 5.218], [3.21, 1.265, 14.712], [5.314, 8.679, 8.426], [4.929, 1.329, 6.072], [4.09, 1.558, 12.21], [8.135, 4.425, 10.542], [10.04, 2.988, 12.436], [9.841, 3.925, 6.945], [6.673, 4.846, 11.035], [6.326, 3.761, 14.881], [9.956, 1.424, 12.94], [1.359, 10.039, 5.465], [8.41, 9.022, 7.412], [3.289, 8.158, 5.645], [5.456, 6.79, 6.441], [9.185, 5.687, 10.722], [3.045, 9.826, 7.658], [9.927, 9.384, 6.983], [4.409, 6.612, 10.028], [8.284, 3.799, 7.407], [2.867, 2.418, 10.101], [8.678, 3.23, 11.56], [10.483, 0.13, 6.11], [3.704, 7.337, 14.044], [7.74, 1.018, 5.992], [6.879, 6.454, 7.136], [4.402, 2.863, 6.152], [0.426, 1.409, 6.98], [0.832, 3.306, 11.515], [3.821, 6.833, 6.424], [3.861, 0.31, 5.382], [10.336, 6.166, 15.35], [2.762, 3.606, 13.658], [8.003, 7.577, 6.807], [0.567, 2.962, 7.371], [3.082, 6.84, 7.902], [1.615, 3.45, 10.115], [7.867, 2.301, 6.979], [8.279, 9.181, 9.004], [9.19, 0.723, 5.239], [6.716, 6.516, 8.755], [3.444, 5.372, 5.798], [4.472, 10.071, 8.431], [1.948, 3.514, 6.797], [6.89, 4.915, 13.865], [4.254, 0.108, 9.95], [2.856, 9.693, 6.028], [2.31, 6.566, 14.429], [7.623, 2.866, 15.245], [3.364, 5.74, 9.087], [6.586, 8.011, 10.784], [9.952, 0.479, 14.311], [8.104, 3.951, 8.999], [0.556, 2.949, 8.99], [3.469, 4.04, 6.747], [4.534, 6.555, 12.934], [7.447, 10.14, 6.774], [5.339, 2.74, 14.008], [3.764, 2.339, 13.631], [1.995, 0.14, 11.27], [9.515, 6.875, 11.788], [0.51, 6.908, 12.332], [3.98, 4.497, 8.252], [5.157, 0.792, 7.606], [2.158, 5.016, 9.918], [7.508, 10.394, 11.385], [3.251, 1.031, 10.873], [7.414, 4.981, 6.711], [7.922, 9.099, 10.589], [8.338, 6.829, 12.946], [5.657, 9.399, 18.735], [3.328, 2.921, 17.979], [7.714, 1.628, 19.49], [8.38, 0.137, 14.559], [5.613, 8.028, 20.205], [0.825, 10.307, 18.714], [5.59, 4.564, 16.04], [4.26, 8.003, 18.072], [0.28, 9.558, 14.126], [7.459, 8.795, 18.14], [2.341, 9.583, 23.773], [9.296, 2.85, 20.197], [2.339, 2.899, 22.248], [9.391, 9.314, 18.558], [5.838, 8.148, 22.253], [2.394, 9.153, 18.234], [4.089, 6.745, 21.767], [3.734, 5.587, 17.809], [9.341, 9.579, 23.778], [7.589, 9.267, 21.961], [2.338, 1.523, 23.72], [9.605, 8.08, 20.103], [2.39, 7.717, 19.954], [4.091, 0.234, 23.345], [0.471, 8.025, 15.822], [0.396, 6.507, 19.615], [2.34, 6.774, 23.723], [0.59, 9.266, 21.958], [0.592, 6.746, 21.766], [2.955, 0.323, 16.999], [0.589, 4.017, 21.955], [5.839, 2.9, 22.248], [7.59, 0.232, 23.346], [2.337, 4.332, 23.774], [7.588, 6.747, 21.767], [5.938, 3.068, 20.133], [4.088, 1.496, 21.764], [7.59, 5.483, 23.346], [0.592, 1.495, 21.762], [9.34, 2.899, 22.247], [1.612, 4.97, 18.968], [5.841, 4.328, 23.777], [5.529, 9.941, 16.779], [4.089, 5.483, 23.348], [7.591, 1.495, 21.763], [4.016, 9.888, 15.411], [0.59, 5.482, 23.345], [9.34, 6.77, 23.72], [0.405, 1.597, 19.65], [4.09, 4.017, 21.96], [2.267, 2.349, 20.193], [9.34, 8.149, 22.252], [7.79, 3.305, 18.192], [4.093, 9.269, 21.956], [9.34, 1.519, 23.716], [1.89, 4.15, 16.321], [2.341, 8.15, 22.25], [7.491, 4.696, 19.602], [0.59, 0.234, 23.344], [5.969, 0.676, 19.528], [4.237, 6.682, 19.606], [0.318, 2.386, 17.813], [5.839, 9.577, 23.782], [7.244, 7.207, 15.784], [9.34, 4.33, 23.775], [3.674, 10.338, 19.342], [1.38, 4.837, 14.504], [9.207, 0.318, 19.922], [4.117, 1.764, 19.602], [5.841, 1.517, 23.715], [7.59, 4.017, 21.958], [5.837, 6.768, 23.723], [8.254, 0.75, 17.625], [1.882, 1.864, 16.525], [5.464, 6.375, 16.749], [0.578, 7.742, 17.926], [9.431, 9.053, 16.436], [2.272, 8.702, 16.209], [6.857, 0.93, 13.17], [9.218, 5.537, 19.361], [6.343, 6.192, 12.36], [9.294, 8.392, 11.169], [0.077, 1.406, 15.479], [5.732, 10.126, 14.294], [7.355, 9.351, 16.0], [8.97, 2.296, 16.728], [10.188, 4.016, 13.693], [8.379, 6.006, 14.762], [1.385, 8.947, 12.356], [4.562, 7.661, 15.379], [6.067, 5.827, 18.837], [3.197, 8.836, 13.573]]}, "structure_after_r2SCAN": {"cell_angstrom": [10.5, 10.5, 29.0], "elements": "Si Si O O O Si O Si Si O O Si O O Si O O O O O O Si O O Si Si Si Si O O O Si O O O O Si O Si O O O O O Si O O O Si O O Si O Si O O Si O O O Si O Si O O O O O Si O Si O Hf O Hf O O O O O O O O O Hf Hf Hf Hf O O O O O O O Hf Hf Hf O O O O O Hf Hf O O O O Hf O Hf O O O Hf O Hf Hf O Hf O O Hf O O O O Hf Hf Hf O Hf O O O O O Hf O Hf O O O O Sc Sc O O O Gd O Sc O O O Sc Sc O Sc Gd O O O", "tags": "11010011101110000100101101000010011000100000001101111100010111110011101111111111112121212122211211222122222122221212212212121221212111212111122211111111111111111111", "positions_angstrom": [[2.608, 4.403, 17.77], [5.696, 7.496, 9.508], [6.332, 1.3, 5.218], [3.214, 1.271, 14.7], [5.314, 8.679, 8.426], [4.929, 1.329, 6.072], [4.021, 1.563, 12.188], [8.126, 4.393, 10.549], [10.061, 2.951, 12.432], [9.841, 3.925, 6.945], [6.656, 4.79, 11.04], [6.329, 3.721, 14.847], [10.0, 1.381, 12.913], [1.359, 10.039, 5.465], [8.41, 9.022, 7.412], [3.289, 8.158, 5.645], [5.456, 6.79, 6.441], [9.151, 5.673, 10.707], [3.045, 9.826, 7.658], [9.927, 9.384, 6.983], [4.411, 6.614, 10.023], [8.284, 3.799, 7.407], [2.87, 2.411, 10.053], [8.701, 3.2, 11.551], [10.483, 0.13, 6.11], [3.713, 7.324, 14.039], [7.74, 1.018, 5.992], [6.879, 6.454, 7.136], [4.402, 2.863, 6.152], [0.426, 1.409, 6.98], [0.851, 3.29, 11.514], [3.821, 6.833, 6.424], [3.861, 0.31, 5.382], [10.346, 6.15, 15.327], [2.726, 3.616, 13.637], [8.003, 7.577, 6.807], [0.567, 2.962, 7.371], [3.082, 6.84, 7.902], [1.62, 3.442, 10.112], [7.867, 2.301, 6.979], [8.279, 9.181, 9.004], [9.19, 0.723, 5.239], [6.716, 6.516, 8.755], [3.444, 5.372, 5.798], [4.472, 10.071, 8.431], [1.948, 3.514, 6.797], [6.924, 4.886, 13.864], [4.252, 0.105, 9.944], [2.856, 9.693, 6.028], [2.288, 6.597, 14.42], [7.581, 2.726, 15.124], [3.366, 5.738, 9.091], [6.596, 8.013, 10.784], [9.998, 0.421, 14.275], [8.104, 3.951, 8.999], [0.556, 2.949, 8.99], [3.469, 4.04, 6.747], [4.516, 6.5, 12.935], [7.447, 10.14, 6.774], [5.298, 2.784, 13.948], [3.732, 2.35, 13.604], [1.962, 0.125, 11.199], [9.5, 6.844, 11.784], [0.502, 6.826, 12.312], [3.98, 4.497, 8.252], [5.157, 0.792, 7.606], [2.156, 5.012, 9.912], [7.541, 10.408, 11.37], [3.226, 1.025, 10.846], [7.414, 4.981, 6.711], [7.935, 9.098, 10.594], [8.329, 6.806, 12.943], [5.654, 9.364, 18.699], [3.306, 2.909, 17.923], [7.7, 1.595, 19.406], [8.432, 0.056, 14.507], [5.599, 7.988, 20.148], [0.839, 10.303, 18.651], [5.662, 4.518, 16.05], [4.251, 7.978, 18.04], [0.339, 9.51, 14.098], [7.48, 8.804, 18.141], [2.325, 9.546, 23.694], [9.265, 2.825, 20.128], [2.323, 2.862, 22.169], [9.417, 9.293, 18.511], [5.822, 8.111, 22.175], [2.408, 9.134, 18.21], [4.073, 6.708, 21.689], [3.738, 5.559, 17.781], [9.324, 9.542, 23.699], [7.572, 9.23, 21.882], [2.322, 1.486, 23.641], [9.616, 8.055, 20.036], [2.382, 7.687, 19.91], [4.075, 0.197, 23.266], [0.524, 7.991, 15.816], [0.392, 6.488, 19.563], [2.323, 6.736, 23.644], [0.573, 9.229, 21.879], [0.576, 6.708, 21.688], [3.024, 0.319, 16.989], [0.573, 3.979, 21.876], [5.823, 2.863, 22.169], [7.574, 0.195, 23.267], [2.321, 4.294, 23.696], [7.572, 6.71, 21.688], [5.938, 3.037, 20.065], [4.072, 1.458, 21.685], [7.574, 5.446, 23.268], [0.576, 1.458, 21.683], [9.323, 2.862, 22.169], [1.6, 4.96, 18.917], [5.824, 4.291, 23.698], [5.539, 9.868, 16.754], [4.073, 5.446, 23.27], [7.574, 1.458, 21.684], [4.049, 9.888, 15.386], [0.574, 5.445, 23.267], [9.324, 6.733, 23.642], [0.395, 1.585, 19.585], [4.074, 3.98, 21.881], [2.257, 2.317, 20.123], [9.323, 8.112, 22.173], [7.804, 3.268, 18.114], [4.076, 9.232, 21.878], [9.323, 1.482, 23.638], [1.878, 4.173, 16.271], [2.324, 8.112, 22.172], [7.507, 4.651, 19.547], [0.574, 0.197, 23.265], [5.955, 0.667, 19.416], [4.227, 6.656, 19.558], [0.302, 2.369, 17.764], [5.823, 9.54, 23.703], [7.249, 7.199, 15.807], [9.324, 4.292, 23.696], [3.673, 10.299, 19.319], [1.36, 4.858, 14.468], [9.202, 0.31, 19.831], [4.106, 1.722, 19.538], [5.824, 1.48, 23.636], [7.574, 3.98, 21.879], [5.82, 6.731, 23.644], [8.244, 0.709, 17.534], [1.915, 1.834, 16.488], [5.489, 6.356, 16.747], [0.62, 7.711, 17.882], [9.476, 9.008, 16.409], [2.292, 8.729, 16.183], [6.914, 0.995, 13.178], [9.217, 5.516, 19.29], [6.343, 6.152, 12.371], [9.29, 8.358, 11.16], [0.104, 1.347, 15.45], [5.738, 10.184, 14.289], [7.399, 9.369, 16.013], [8.979, 2.265, 16.658], [10.193, 3.964, 13.703], [8.383, 6.004, 14.792], [1.433, 8.89, 12.309], [4.575, 7.646, 15.362], [6.076, 5.79, 18.816], [3.256, 8.833, 13.544]]}, "run_times": ["melt and quench of 2 cells with the learned potential PET-MAD, 64 runs (164 atoms): 2,049 to 6,253 s each on 4 vCPUs (AMD EPYC, Intel Xeon).", "r²SCAN relaxation in VASP, 128 runs (164 atoms): 1,185 to 4,456 s each on 16 vCPUs (AMD EPYC, Intel Xeon).", "HSE06 single point in VASP, 4 runs (164 atoms): 1,251 to 1,996 s each on 16 vCPUs (AMD EPYC, Intel Xeon)."]}